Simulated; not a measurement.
{"formula": "La2Sc4Ge3O2", "space_group": "I4/mmm", "property": "Bader charges", "method": {"name": "r²SCAN, with Bader's analysis of the density", "program": "our DFT code", "known_error": "In our tests on over 100 crystals, our DFT code's and VASP's mean charges of an element differed by 0.01 e in the median, and by about 0.3 e at most, in perchlorates, where our DFT code's match a calculation with all the electrons."}, "notes": ["Sites are numbered by element in the order of the structure's list, and are given only where an element's atoms differ by 0.05 e or more.", "A Bader charge is not an oxidation state: in a salt it's usually smaller, and in an alloy it also counts how the atoms share the space.", "Our own script averages the atoms' charges, and gives any maximum of the density on a bond between two like atoms of a non-metal or metalloid to those atoms.", "Electrons between the atoms, as in an electride, count as an atom's unless the density has a maximum there.", "The remaining notes are on the crystal's structure and ground state.", "r²SCAN can give a metal moments that are too large, or that the real one lacks, and can choose the wrong order."], "structure": {"cell": {"a": 4.318, "c": 23.801}, "sites": [["La", "4e", 0, 0, 0.3046], ["Sc", "8g", 0, 0.5, 0.0763], ["Ge", "2a", 0, 0, 0], ["Ge", "4e", 0, 0, 0.1613], ["O", "4e", 0, 0, 0.4161]], "relaxed_in": "r²SCAN", "starting_structure": "a calculated one from the Alexandria database"}, "values": {"mean_charges_e": {"La": 1.36, "Sc": 1.61, "Ge": -2.08, "O": -1.47}, "charges_of_unlike_sites_e": {"Ge1": -2.15, "Ge2": -2.04}, "mean_basin_volumes_Å3": {"La": 25.2, "Sc": 11.1, "Ge": 33.3, "O": 13.6}}, "ground_state": {"method": "r²SCAN", "program": "our DFT code", "energy_above_hull_meV_per_atom": 27, "magnetic_order": "ferromagnetic", "kind_of_order_is_decided_in_this_method": false}, "repeats": [{"of": "Bader's analysis", "report": ["The program critic2 divided VASP's r²SCAN density of our DFT code's structure among the atoms by Bader's method.", "Bader charges, in e, as each element's mean: La +1.35, Sc +1.59, Ge −2.04 and O −1.46.", "Where an element's atoms differ, their charges by site are: Ge1 −2.10 and Ge2 −2.01."]}], "run_times": {"this_property": ["Our DFT code, r²SCAN single point with Bader charges (11 atoms, 512 k-points, spin-polarised): 26 s on 16 vCPUs (AMD EPYC)."]}}